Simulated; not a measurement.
{"material": "amorphous Al₀.₈Zn₀.₂O₁.₄ on monolayer WS₂", "family": "amorphous insulators on monolayer channels", "design": {"channel": "WS2", "host": "Al", "guest": "Zn", "share": 0.2, "nitrogen": 0}, "what": "one periodic stack of amorphous Al₀.₈Zn₀.₂O₁.₄ and monolayer WS₂, with two interfaces", "formula": "Al48W12Zn12H8O88S24", "method": "A stack is periodic, with one perfect trigonal prismatic sheet of 12 formula units between the two faces of a film of the insulator. The film was melted and quenched alone by the learned potential PET-MAD, with every mass set to 25 u, and four hydrogens on each face, which extra anions balance (two H₂O in an oxide). Restraints kept it within 21 Å, the anions apart, and each hydrogen on an anion near its face. That potential, with D3's dispersion, laid the sheet on the film and set the stack's height. Then r²SCAN+rVV10 relaxed its atoms for up to about eight steps at Γ, and r²SCAN at one other k-point lined up the sheet and the film's middle by the potentials at their atoms. The insulator's edges are medians over 6 cells of the glass alone, which PET-MAD quenched and r²SCAN relaxed. They are from PBE0 with 1/ε∞ of exact exchange, in one snapshot of PET-MAD's zero-point and 300 K vibrations. The sheet is cut from the 2H crystal, as r²SCAN+rVV10 relaxes that. Its edges are the free sheet's in HSE06, each moved as spin–orbit coupling moves r²SCAN's. The code is our DFT code, but for the crystal, the spin–orbit shifts and the glass's ε∞, which are VASP's.", "check_against_measurements": {"summary": "This method failed its check, against 20 barriers for holes by photoemission on MoS₂ and WS₂ of one or more layers. A change of insulator was 1.31 eV off (root mean square), where 0.5 was allowed and predicting no change gives 1.28. The values were 1.0 eV off, and the worst, one each of TiO₂ and ZnO, 2.5 eV. Three changes of channel on silica were 0.95 eV off, against 0.57. Six conduction edges by internal photoemission were from 0.4 eV too low to 1.4 eV too high. These figures are from before hydrogen was tethered to the anions in the melt. The channel's gap, which the barrier for electrons subtracts, is unchecked, as are the density, the permittivity and the bonds.", "properties": {}}, "caveats": ["The barriers rest on the dipoles of the film's faces, which the potential and the assumed amount of hydrogen set, and the standard errors leave that out. The potential feels no long-range field, and nothing keeps a film unpolarised. So a stack's barriers are for the film's middle, between faces whose own can differ by 2 eV. An insulator that is grown on a sheet may meet it quite differently, and its screening of the sheet's gap isn't included.", "A stack has a gap if r²SCAN gives it over 0.3 eV at its one k-point. The others are averaged in, and the mean is unsound if they are the majority.", "By our own rule, a cell is partly crystallised if its cations' strongest Bragg peak is over half a perfect crystal's. Glassy ones have 0.15 to 0.4 of it, and some lie between.", "The hybrid's gaps of these glasses can miss those of real films by about 2 eV either way. Silica's is 9.9 eV against a measured 8.9 (Afanas'ev and Stesmans, 2000).", "The quick quench leaves defects in some films, such as molecules of water, or silicon with under four anions."], "against_photoemission": "This very pair wasn't compared. In the check's Al₂O₃ on monolayer WS₂, the barrier for holes is 0.32 eV above one group's measured value. This design may miss by another amount.", "this_stack": {"electron_barrier_ev": 1.924, "hole_barrier_ev": 2.439, "r2scan_gap_at_one_k_point_ev": 2.226}, "mean_of_all_stacks": {"electron_barrier_ev": 1.305, "hole_barrier_ev": 3.057, "percent_with_a_gap": 100.0}, "partly_crystallised": false, "strongest_bragg_peak_of_the_cations": 0.179, "closest_pair_across_without_hydrogen": {"atoms": "S–O", "angstrom": 2.77}, "hydrogens_on_no_anion": 0, "quench_ps": 13.8, "structure_from_learned_potential": {"lattice_angstrom": [[10.97, 0.0, 0.0], [-5.485, 9.5, 0.0], [0.0, 0.0, 25.147]], "sites_fractional": [["W", 0.152, 0.6716, 0.0704], ["S", 0.8204, 0.3382, 0.0073], ["S", 0.8174, 0.3382, 0.132], ["W", 0.3194, 0.0054, 0.069], ["S", 0.9871, 0.6716, 0.0072], ["S", 0.985, 0.6726, 0.1316], ["W", 0.153, 0.1719, 0.0695], ["S", 0.8193, 0.8386, 0.0064], ["S", 0.8182, 0.8371, 0.1302], ["W", 0.3184, 0.5037, 0.0699], ["S", 0.9861, 0.1723, 0.0076], ["S", 0.9857, 0.1698, 0.1321], ["W", 0.486, 0.8395, 0.0699], ["S", 0.1497, 0.5027, 0.01], ["S", 0.1527, 0.5053, 0.1327], ["W", 0.4861, 0.3387, 0.0687], ["S", 0.1528, 0.0056, 0.0069], ["S", 0.1529, 0.005, 0.1313], ["W", 0.6535, 0.6713, 0.0681], ["S", 0.3191, 0.3393, 0.007], ["S", 0.3202, 0.3382, 0.1314], ["W", 0.8194, 0.005, 0.0691], ["S", 0.484, 0.6728, 0.0084], ["S", 0.4879, 0.6706, 0.1305], ["W", 0.6529, 0.1722, 0.0689], ["S", 0.3187, 0.8366, 0.0077], ["S", 0.3187, 0.8397, 0.1315], ["W", 0.8196, 0.5044, 0.0693], ["S", 0.4859, 0.1719, 0.0062], ["S", 0.4864, 0.1731, 0.1305], ["W", 0.9863, 0.8388, 0.0689], ["S", 0.6542, 0.5047, 0.0067], ["S", 0.6523, 0.5054, 0.1308], ["W", 0.984, 0.3367, 0.0708], ["S", 0.6522, 0.0041, 0.0071], ["S", 0.6542, 0.0072, 0.1314], ["O", 0.0127, 0.3818, 0.7157], ["Al", 0.9024, 0.6289, 0.3713], ["Al", 0.3983, 0.2804, 0.5943], ["Zn", 0.4367, 0.4445, 0.2655], ["Zn", 0.9692, 0.9955, 0.5078], ["O", 0.8816, 0.7485, 0.3322], ["O", 0.938, 0.4966, 0.2634], ["O", 0.8528, 0.4478, 0.5565], ["Al", 0.0228, 0.7592, 0.4915], ["O", 0.5044, 0.5344, 0.82], ["O", 0.062, 0.628, 0.362], ["O", 0.6324, 0.149, 0.5681], ["Al", 0.6306, 0.1854, 0.7165], ["O", 0.2487, 0.3065, 0.3039], ["O", 0.956, 0.8908, 0.755], ["Zn", 0.2856, 0.0512, 0.4561], ["Al", 0.7395, 0.3075, 0.6018], ["Al", 0.4277, 0.8829, 0.3983], ["Al", 0.7474, 0.1262, 0.7962], ["O", 0.428, 0.715, 0.8399], ["O", 0.384, 0.491, 0.7232], ["Al", 0.4015, 0.5116, 0.6443], ["O", 0.7127, 0.9641, 0.3071], ["O", 0.5397, 0.6335, 0.2872], ["O", 0.6191, 0.3911, 0.5947], ["O", 0.4759, 0.2518, 0.3289], ["Al", 0.2132, 0.3017, 0.4348], ["O", 0.0699, 0.6371, 0.8818], ["O", 0.1015, 0.9399, 0.484], ["O", 0.4303, 0.2329, 0.5255], ["O", 0.0836, 0.9231, 0.6347], ["O", 0.7526, 0.1214, 0.7228], ["O", 0.2489, 0.8222, 0.8116], ["Al", 0.7927, 0.5853, 0.7912], ["O", 0.9058, 0.023, 0.5778], ["O", 0.6551, 0.5468, 0.5069], ["Al", 0.9256, 0.2186, 0.462], ["Zn", 0.1423, 0.5584, 0.4162], ["O", 0.7488, 0.9663, 0.8159], ["Al", 0.1094, 0.3369, 0.8136], ["Al", 0.101, 0.6162, 0.2939], ["O", 0.1285, 0.4527, 0.5556], ["O", 0.8018, 0.6172, 0.6345], ["O", 0.4263, 0.2142, 0.8684], ["Al", 0.5477, 0.8415, 0.7954], ["Al", 0.2182, 0.3484, 0.5422], ["O", 0.6838, 0.2643, 0.7832], ["Al", 0.3423, 0.3058, 0.7227], ["O", 0.6925, 0.1899, 0.3604], ["Al", 0.3768, 0.9192, 0.7554], ["O", 0.5412, 0.6808, 0.6338], ["Al", 0.6604, 0.4632, 0.6643], ["O", 0.169, 0.032, 0.8051], ["Al", 0.388, 0.5378, 0.8723], ["Al", 0.2787, 0.2094, 0.8261], ["O", 0.5571, 0.3304, 0.4294], ["O", 0.1676, 0.2484, 0.7684], ["O", 0.607, 0.9369, 0.4102], ["O", 0.9688, 0.3961, 0.4607], ["O", 0.4435, 0.0409, 0.2525], ["O", 0.6413, 0.7685, 0.752], ["Al", 0.5649, 0.2971, 0.8189], ["O", 0.4819, 0.3335, 0.2256], ["O", 0.2502, 0.1816, 0.4045], ["O", 0.7887, 0.8496, 0.4745], ["O", 0.3202, 0.7361, 0.4374], ["Al", 0.8188, 0.341, 0.311], ["O", 0.708, 0.3301, 0.6741], ["O", 0.9694, 0.6422, 0.7861], ["Al", 0.1095, 0.8491, 0.7796], ["O", 0.5366, 0.8213, 0.5122], ["O", 0.1549, 0.7785, 0.2633], ["Al", 0.081, 0.073, 0.7384], ["O", 0.1186, 0.6695, 0.5038], ["O", 0.3434, 0.3984, 0.4822], ["O", 0.4278, 0.794, 0.7349], ["O", 0.5453, 0.0025, 0.7991], ["O", 0.2151, 0.0143, 0.3111], ["O", 0.9891, 0.1081, 0.6838], ["Al", 0.5223, 0.7796, 0.5802], ["O", 0.4148, 0.0367, 0.4054], ["O", 0.8943, 0.6694, 0.4402], ["O", 0.4528, 0.0646, 0.7086], ["Al", 0.334, 0.7813, 0.5062], ["O", 0.8889, 0.1118, 0.4078], ["O", 0.2145, 0.5465, 0.2936], ["O", 0.0823, 0.6579, 0.6253], ["Zn", 0.03, 0.8677, 0.2844], ["O", 0.4832, 0.8216, 0.2302], ["O", 0.6954, 0.2482, 0.2587], ["O", 0.3836, 0.4398, 0.5802], ["Al", 0.5012, 0.3875, 0.4847], ["Al", 0.5462, 0.5827, 0.7546], ["O", 0.696, 0.4622, 0.8446], ["O", 0.181, 0.4089, 0.3929], ["Al", 0.7687, 0.0789, 0.5769], ["O", 0.5227, 0.5616, 0.9172], ["Zn", 0.5765, 0.8419, 0.682], ["O", 0.1937, 0.2045, 0.5882], ["Zn", 0.7365, 0.7888, 0.3028], ["Al", 0.1368, 0.3749, 0.3242], ["O", 0.2591, 0.5756, 0.9022], ["O", 0.6214, 0.6211, 0.4015], ["Al", 0.0058, 0.4857, 0.5204], ["O", 0.9193, 0.7211, 0.5495], ["Al", 0.4584, 0.0954, 0.5527], ["Zn", 0.2203, 0.5444, 0.7244], ["O", 0.6764, 0.5369, 0.7357], ["O", 0.7828, 0.7174, 0.8322], ["Al", 0.7608, 0.5505, 0.5623], ["Al", 0.1883, 0.5952, 0.6046], ["O", 0.0838, 0.2276, 0.4886], ["O", 0.7748, 0.4586, 0.3483], ["O", 0.9237, 0.2638, 0.8177], ["O", 0.2343, 0.1344, 0.6979], ["O", 0.9563, 0.3035, 0.3181], ["O", 0.634, 0.9371, 0.6148], ["O", 0.3409, 0.7274, 0.5738], ["O", 0.7856, 0.094, 0.5044], ["O", 0.8885, 0.8825, 0.2442], ["O", 0.2092, 0.8781, 0.7205], ["Al", 0.5506, 0.2036, 0.3859], ["Al", 0.9133, 0.2203, 0.6838], ["Al", 0.9845, 0.7396, 0.6173], ["Al", 0.6822, 0.9262, 0.4708], ["O", 0.4594, 0.3736, 0.665], ["O", 0.3802, 0.8417, 0.3312], ["Al", 0.2842, 0.1841, 0.3364], ["O", 0.3657, 0.9543, 0.511], ["O", 0.8547, 0.2322, 0.6197], ["O", 0.1659, 0.5214, 0.8007], ["O", 0.2444, 0.3426, 0.8584], ["Al", 0.6372, 0.5787, 0.8688], ["O", 0.252, 0.5299, 0.6526], ["Al", 0.273, 0.0098, 0.6686], ["Al", 0.0468, 0.0646, 0.6207], ["Zn", 0.6074, 0.4678, 0.3672], ["O", 0.4262, 0.2821, 0.7784], ["Al", 0.7352, 0.6777, 0.4543], ["Al", 0.804, 0.8556, 0.7895], ["Zn", 0.6259, 0.0414, 0.2642], ["Al", 0.2461, 0.6761, 0.8449], ["Al", 0.5254, 0.2269, 0.2598], ["Zn", 0.4121, 0.6947, 0.3035], ["Al", 0.7489, 0.0632, 0.366], ["Zn", 0.954, 0.4477, 0.7737], ["Al", 0.3031, 0.9225, 0.2917], ["O", 0.3752, 0.1047, 0.6126], ["H", 0.4176, 0.8305, 0.2064], ["H", 0.9067, 0.9753, 0.2353], ["H", 0.8899, 0.5332, 0.2427], ["H", 0.5177, 0.7689, 0.2103], ["H", 0.4317, 0.1989, 0.906], ["H", 0.0087, 0.646, 0.8555], ["H", 0.052, 0.6578, 0.9177], ["H", 0.1841, 0.5125, 0.9255]]}, "structure_after_r2scan": {"lattice_angstrom": [[10.97, 0.0, 0.0], [-5.485, 9.5, 0.0], [0.0, 0.0, 25.147]], "sites_fractional": [["W", 0.1366, 0.671, 0.0706], ["S", 0.8044, 0.338, 0.0071], ["S", 0.8013, 0.3365, 0.1326], ["W", 0.3032, 0.0042, 0.0693], ["S", 0.9708, 0.6709, 0.0075], ["S", 0.9693, 0.6718, 0.1325], ["W", 0.1371, 0.1712, 0.0695], ["S", 0.8038, 0.8374, 0.0058], ["S", 0.8015, 0.8362, 0.131], ["W", 0.3024, 0.503, 0.0693], ["S", 0.9705, 0.1717, 0.0072], ["S", 0.9692, 0.1684, 0.1323], ["W", 0.4698, 0.8378, 0.0696], ["S", 0.1325, 0.5018, 0.0093], ["S", 0.1364, 0.5033, 0.1329], ["W", 0.4703, 0.3382, 0.0688], ["S", 0.1367, 0.0046, 0.0069], ["S", 0.1365, 0.0041, 0.1321], ["W", 0.6373, 0.6705, 0.068], ["S", 0.3028, 0.3376, 0.0065], ["S", 0.3044, 0.3376, 0.1318], ["W", 0.8034, 0.0035, 0.0687], ["S", 0.4688, 0.6719, 0.0073], ["S", 0.4706, 0.6682, 0.1306], ["W", 0.6368, 0.1717, 0.0688], ["S", 0.3025, 0.8364, 0.0073], ["S", 0.3036, 0.8385, 0.1324], ["W", 0.8036, 0.5037, 0.0699], ["S", 0.4691, 0.1705, 0.0063], ["S", 0.4703, 0.1722, 0.1309], ["W", 0.9695, 0.838, 0.0693], ["S", 0.6396, 0.5036, 0.0068], ["S", 0.6363, 0.5046, 0.1314], ["W", 0.9679, 0.3357, 0.0707], ["S", 0.6361, 0.0037, 0.0066], ["S", 0.6387, 0.0068, 0.131], ["O", 0.0105, 0.3806, 0.7155], ["Al", 0.9083, 0.6297, 0.3712], ["Al", 0.4, 0.2801, 0.5944], ["Zn", 0.4454, 0.4503, 0.2658], ["Zn", 0.9726, 0.9952, 0.507], ["O", 0.8885, 0.7494, 0.3319], ["O", 0.9437, 0.4996, 0.2634], ["O", 0.8555, 0.4474, 0.556], ["Al", 0.0264, 0.7593, 0.4915], ["O", 0.506, 0.5349, 0.8197], ["O", 0.0691, 0.6311, 0.362], ["O", 0.6343, 0.1485, 0.5678], ["Al", 0.6325, 0.1854, 0.7162], ["O", 0.2585, 0.3107, 0.304], ["O", 0.9584, 0.8917, 0.7548], ["Zn", 0.2882, 0.0503, 0.4552], ["Al", 0.7416, 0.3074, 0.6012], ["Al", 0.4327, 0.884, 0.3988], ["Al", 0.748, 0.1256, 0.7965], ["O", 0.4296, 0.7151, 0.8397], ["O", 0.3841, 0.4885, 0.7231], ["Al", 0.4027, 0.5107, 0.6441], ["O", 0.7205, 0.9651, 0.3077], ["O", 0.5473, 0.6429, 0.2828], ["O", 0.6221, 0.3919, 0.5943], ["O", 0.4836, 0.2542, 0.3297], ["Al", 0.2172, 0.3021, 0.4347], ["O", 0.0677, 0.6301, 0.8795], ["O", 0.1053, 0.9399, 0.4838], ["O", 0.4326, 0.2324, 0.5258], ["O", 0.0851, 0.9239, 0.6345], ["O", 0.7539, 0.1207, 0.7227], ["O", 0.2501, 0.8207, 0.8113], ["Al", 0.7937, 0.5849, 0.7907], ["O", 0.9074, 0.0227, 0.5769], ["O", 0.658, 0.5471, 0.5063], ["Al", 0.9289, 0.2179, 0.4615], ["Zn", 0.1471, 0.5591, 0.4159], ["O", 0.7495, 0.9657, 0.8155], ["Al", 0.1101, 0.3346, 0.8143], ["Al", 0.1071, 0.6185, 0.2938], ["O", 0.1304, 0.452, 0.5551], ["O", 0.8051, 0.6173, 0.6344], ["O", 0.4287, 0.2127, 0.8681], ["Al", 0.5499, 0.8427, 0.7953], ["Al", 0.2208, 0.3481, 0.542], ["O", 0.687, 0.266, 0.7828], ["Al", 0.3449, 0.3049, 0.7225], ["O", 0.6992, 0.19, 0.3609], ["Al", 0.3785, 0.9197, 0.7553], ["O", 0.5428, 0.6801, 0.6346], ["Al", 0.6627, 0.4634, 0.6638], ["O", 0.1713, 0.0306, 0.8059], ["Al", 0.3895, 0.5381, 0.872], ["Al", 0.2802, 0.208, 0.8263], ["O", 0.5633, 0.3306, 0.4302], ["O", 0.167, 0.2461, 0.7688], ["O", 0.6118, 0.9363, 0.4105], ["O", 0.9713, 0.395, 0.4599], ["O", 0.4496, 0.0444, 0.2522], ["O", 0.643, 0.7678, 0.7518], ["Al", 0.5665, 0.2964, 0.8187], ["O", 0.49, 0.3376, 0.2264], ["O", 0.2552, 0.1827, 0.4045], ["O", 0.7917, 0.8483, 0.4739], ["O", 0.3251, 0.7365, 0.4376], ["Al", 0.8265, 0.3427, 0.3111], ["O", 0.7098, 0.3294, 0.6735], ["O", 0.9699, 0.6393, 0.7857], ["Al", 0.1121, 0.8497, 0.7799], ["O", 0.54, 0.8203, 0.5126], ["O", 0.161, 0.7804, 0.2631], ["Al", 0.082, 0.073, 0.7377], ["O", 0.1214, 0.6686, 0.5036], ["O", 0.3471, 0.3977, 0.4822], ["O", 0.4325, 0.7973, 0.735], ["O", 0.547, 0.004, 0.7998], ["O", 0.2227, 0.0165, 0.3115], ["O", 0.9909, 0.1085, 0.6831], ["Al", 0.525, 0.7782, 0.5806], ["O", 0.4212, 0.0381, 0.4063], ["O", 0.8982, 0.6694, 0.4402], ["O", 0.4547, 0.0655, 0.7088], ["Al", 0.3366, 0.7804, 0.5065], ["O", 0.8961, 0.1123, 0.4073], ["O", 0.2223, 0.5501, 0.2937], ["O", 0.0874, 0.6609, 0.6253], ["Zn", 0.0377, 0.8712, 0.2845], ["O", 0.5068, 0.8318, 0.231], ["O", 0.7023, 0.2493, 0.2593], ["O", 0.3859, 0.44, 0.58], ["Al", 0.5044, 0.3862, 0.4849], ["Al", 0.5467, 0.5824, 0.7542], ["O", 0.697, 0.4622, 0.8443], ["O", 0.1888, 0.4117, 0.3927], ["Al", 0.7699, 0.0784, 0.5762], ["O", 0.5243, 0.5625, 0.9171], ["Zn", 0.5796, 0.8429, 0.6822], ["O", 0.1958, 0.2048, 0.5883], ["Zn", 0.7453, 0.7912, 0.3037], ["Al", 0.1454, 0.3781, 0.3239], ["O", 0.2604, 0.5753, 0.9022], ["O", 0.6277, 0.6215, 0.3991], ["Al", 0.0077, 0.4846, 0.5195], ["O", 0.923, 0.7213, 0.5494], ["Al", 0.4597, 0.0944, 0.5529], ["Zn", 0.2152, 0.535, 0.7239], ["O", 0.6769, 0.5357, 0.7353], ["O", 0.7838, 0.7171, 0.8316], ["Al", 0.764, 0.5509, 0.5619], ["Al", 0.1895, 0.5939, 0.6044], ["O", 0.0874, 0.228, 0.4884], ["O", 0.7819, 0.4592, 0.3485], ["O", 0.9243, 0.2627, 0.8181], ["O", 0.2361, 0.1344, 0.698], ["O", 0.9658, 0.3086, 0.3174], ["O", 0.6368, 0.9364, 0.6147], ["O", 0.3433, 0.7243, 0.5737], ["O", 0.7879, 0.0935, 0.5036], ["O", 0.8994, 0.8932, 0.2449], ["O", 0.2107, 0.8788, 0.7206], ["Al", 0.5578, 0.2042, 0.3868], ["Al", 0.9134, 0.2191, 0.6832], ["Al", 0.9874, 0.7404, 0.6174], ["Al", 0.6848, 0.924, 0.4712], ["O", 0.4612, 0.3727, 0.6646], ["O", 0.3871, 0.8453, 0.3315], ["Al", 0.2916, 0.1865, 0.3365], ["O", 0.3671, 0.9525, 0.5116], ["O", 0.8569, 0.2318, 0.619], ["O", 0.1667, 0.5186, 0.8005], ["O", 0.2466, 0.3423, 0.8585], ["Al", 0.6383, 0.5788, 0.8685], ["O", 0.2515, 0.5262, 0.6522], ["Al", 0.2748, 0.01, 0.6686], ["Al", 0.0478, 0.0643, 0.62], ["Zn", 0.6114, 0.4642, 0.3666], ["O", 0.4277, 0.2816, 0.7784], ["Al", 0.7381, 0.6768, 0.4533], ["Al", 0.8057, 0.8559, 0.7891], ["Zn", 0.6301, 0.0418, 0.2656], ["Al", 0.2478, 0.6748, 0.844], ["Al", 0.5333, 0.23, 0.2602], ["Zn", 0.4176, 0.6969, 0.3055], ["Al", 0.7538, 0.062, 0.3667], ["Zn", 0.9513, 0.4426, 0.7748], ["Al", 0.3098, 0.9245, 0.2909], ["O", 0.3772, 0.1045, 0.6127], ["H", 0.4446, 0.8193, 0.2015], ["H", 0.9158, 0.9881, 0.2433], ["H", 0.8938, 0.5394, 0.2458], ["H", 0.5443, 0.7679, 0.2267], ["H", 0.433, 0.1944, 0.9053], ["H", 0.0081, 0.6397, 0.8523], ["H", 0.0537, 0.6594, 0.9143], ["H", 0.1821, 0.5098, 0.9236]]}, "definitions": "The barrier for holes is the channel's valence edge less the insulator's, and that for electrons is the insulator's conduction edge less the channel's. By our own rule, the glass's valence edge passes over one filled level for every 20 anions, which in oxides usually puts it 0.2 to 0.7 eV under the highest, and with nitrogen can put it further. Its conduction edge passes over up to as many empty levels that are spread over fewer than ten atoms.", "run_times": ["r²SCAN and HSE06 on the channel in our DFT code, 2 runs (3 to 12 atoms): 22 to 28 s each on 16 vCPUs (AMD EPYC, Intel Xeon).", "melt, quench and vibrations of the glass with PET-MAD, 6 runs (132 atoms): 2,350 to 3,470 s each on 4 vCPUs (AMD EPYC).", "r²SCAN relaxation of the glass in our DFT code, 6 runs (132 atoms): 108 to 522 s each on 16 vCPUs (AMD EPYC, Intel Xeon).", "levels of the glass in our DFT code, once with HSE06 and twice with dielectric-dependent PBE0, 6 runs (132 atoms): 245 to 534 s each on 16 vCPUs (AMD EPYC, Intel Xeon).", "melt and quench of the film with PET-MAD, 16 runs (156 atoms): 2,107 to 2,993 s each on 4 vCPUs (AMD EPYC).", "relaxation of the sheet on the film with PET-MAD and D3, 16 runs (192 atoms): 374 to 849 s each on 4 vCPUs (AMD EPYC).", "r²SCAN+rVV10 relaxation of the stack in our DFT code, 16 runs (192 atoms): 47 to 209 s each on 16 vCPUs (AMD EPYC, Intel Xeon)."]}